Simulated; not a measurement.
{"formula": "Cs2TlAl3F12", "space_group": "R-3m", "property": "refractive index and optical absorption", "method": {"name": "r²SCAN with spin–orbit coupling, by independent particles, with the shift that would give HSE06's gap without the coupling, and without excitons, local fields or phonons", "program": "dft", "known_error": "In our tests it missed 15 measured gaps of compounds of Tl, Pb or Bi by 0.4 eV on average, mostly too low, and eight refractive indices were 4% too high."}, "notes": ["Each transition is smeared by 0.1 eV, which limits how well an onset is placed.", "In our tests on five halides of Tl or Pb, HSE06's gap with the coupling was 0.4 to 1.0 eV narrower than the measured one.", "The remaining notes are on the crystal's structure and ground state.", "Without spin–orbit coupling, the gap in r²SCAN of a halide of Tl or Pb is typically about 10% too narrow.", "With spin–orbit coupling a gap in r²SCAN is usually too narrow, so it needn't be nearer the real one than the gap without."], "structure": {"cell": {"a": 7.063, "c": 19.203}, "sites": [["Cs", "6c", 0, 0, 0.3826], ["Tl", "3a", 0, 0, 0], ["Al", "9d", 0.5, 0, 0.5], ["F", "18h", 0.1247, 0.8753, 0.1568], ["F", "18h", 0.1471, 0.8529, 0.7428]], "relaxed_in": "r²SCAN", "starting_structure": "a calculated one from the Alexandria database"}, "values": {"refractive_index_at_long_wavelengths": 1.52, "electronic_permittivity": 2.32, "refractive_index_at_589_nm": 1.54, "refractive_index_at_589_nm_by_polarisation": {"across c": 1.54, "along c": 1.53}, "birefringence_at_long_wavelengths": 0.002, "birefringence_at_589_nm": 0.003, "abbe_number": 57, "onset_of_direct_absorption_at_1_per_μm_eV": 6.42, "onset_above_band_gap_eV": 0.08, "onset_of_direct_absorption_at_10_per_μm_eV": 6.42, "direct_absorption_at_589_nm_per_μm": 0, "efficiency_of_an_ideal_solar_cell_0.5_μm_thick_by_direct_absorption_percent": 0.0}, "ground_state": {"method": "r²SCAN", "program": "dft", "energy_above_hull_meV_per_atom": 0, "magnetic_order": "none"}, "notes_on_the_results": {"notes": ["Every transition is moved up by 0.74 eV, which without the coupling would make the least direct gap 6.99 eV, as in HSE06. The coupling narrows r²SCAN's least direct gap by 0.57 eV, to 5.69 eV, which the shift makes 6.42 eV. It narrows r²SCAN's band gap by 0.61 eV, and the same change turns the 6.95 eV in HSE06 into 6.34 eV.", "Up to 13 eV, the mean ε₂, smoothed by 0.1 eV, has 5 peaks, of which the lowest in energy and the most prominent are 2.6 at 6.5 eV, 2.3 at 7.5 eV, 0.73 at 8.5 eV and 1.2 at 9.6 eV.", "Without the coupling, by the same functional and shift, absorption would reach 1 per μm at 6.99 eV, which is 0.04 eV above its band gap of 6.95 eV; the index at 589 nm would be 1.53; the Abbe number would be 60.8; a film's efficiency would be 0.0%."]}, "run_times": {"this_property": ["r²SCAN single point (18 atoms, 50 k-points): 5 s on 4 vCPUs (AMD EPYC).", "HSE06 single point with band energies (18 atoms, 25 k-points, bands at 4 k-points): 8 s on 16 vCPUs (AMD EPYC).", "r²SCAN+SOC single point with band energies (18 atoms, 50 k-points, with a search for the band edges over many further k-points): 5 s on 16 vCPUs (AMD EPYC).", "r²SCAN+SOC single point with independent-particle optics (18 atoms, 4×4×4 k-mesh, 16×16×16 k-mesh for the optics, 248 bands): 13 min on 16 vCPUs (Intel Xeon).", "r²SCAN single point with independent-particle optics (18 atoms, 4×4×4 k-mesh, 16×16×16 k-mesh for the optics, 124 bands): 39 s on 16 vCPUs (AMD EPYC).", "r²SCAN single point with independent-particle optics (18 atoms, 4×4×4 k-mesh, 124 bands, k·p interpolation between the k-points): 24 s on 4 vCPUs (AMD EPYC).", "Together these used 3.8 vCPU-hours."]}}